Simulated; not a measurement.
{"formula": "Ba2BiFeS5", "space_group": "Pnma", "property": "relaxed structure and ground state", "method": {"name": "PBE", "program": "dft", "in_general": "The crystal is relaxed with density functional theory in a plane-wave PAW code, using PBE, a GGA functional, with spin. DFT starts from a learned potential's guess (PET-MAD or PET-OMat) where that lies near the starting structure, and from the starting structure too where the guess goes far. A few collinear magnetic orders are tried wherever a moment survives, and the relaxation keeps the starting symmetry unless such an order lowers it. All this is at 0 K, for perfectly ordered crystals, without zero-point energy, spin–orbit coupling, a Hubbard U or long-range dispersion forces.", "caveats": ["Spin–orbit coupling, which is left out, may narrow or close this gap. In our tests on 266 insulators with bismuth, pooled over methods from PBE and r²SCAN to hybrids and G₀W₀, it took 0.45 eV off the gap in the median, and up to 1.7."]}, "structure": {"cell": {"a": 12.216, "b": 8.896, "c": 9.044}, "sites": [["Ba", "8d", 0.1767, 0.0079, 0.1171], ["Bi", "4c", 0.4843, 0.25, 0.9703], ["Fe", "4c", 0.4041, 0.25, 0.3248], ["S", "4c", 0.0041, 0.25, 0.9725], ["S", "4c", 0.2258, 0.25, 0.3814], ["S", "4c", 0.2867, 0.25, 0.8725], ["S", "8d", 0.0562, 0.5447, 0.6825]], "relaxed_in": "PBE", "starting_structure": "a measured one from the Crystallography Open Database", "before_relaxation": {"space_group": "Pnma", "cell": {"a": 12.121, "b": 8.913, "c": 8.837}, "sites": [["Ba", "8d", 0.1774, 0.0089, 0.1166], ["Bi", "4c", 0.4827, 0.25, 0.9673], ["Fe", "4c", 0.4052, 0.25, 0.3279], ["S", "4c", 0.0054, 0.25, 0.963], ["S", "4c", 0.2249, 0.25, 0.3835], ["S", "4c", 0.2854, 0.25, 0.8737], ["S", "8d", 0.0552, 0.5457, 0.6815]]}}, "values": {"volume_Å3_per_atom": 27.3, "density_g_per_cm3": 4.73, "formation_energy_eV_per_atom": -1.202, "band_gap_eV": 0.78, "least_direct_gap_eV": 0.78, "magnetic_order": "antiferromagnetic", "net_spin_moment_μB_per_formula_unit": 0.0, "largest_atomic_spin_moment_μB": 3.26}, "measured": ["Measured at an unlisted temperature: a = 12.121 Å, b = 8.913 Å and c = 8.837 Å (Geng et al., Inorganic Chemistry, 2011; COD 4324723). The relaxed volume is 3.0% larger. In the measured cell, the relaxed fractional coordinates put every atom within 0.09 Å of its measured place."], "notes_on_the_results": {"notes": ["Relaxed Ba₂BiFeS₅: space group Pnma, 36 atoms in the primitive cell, 27.30 Å³ per atom, 4.73 g/cm³", "Neighbours: Ba has 8 S at 3.27 to 3.39 Å. Bi has 6 S (3 at 2.57 to 2.70 and 3 at 3.09 to 3.24 Å). Fe has 4 S (1 at 2.20, 1 at 2.24 and 2 at 2.29 Å) [FeS₄ tetrahedron]. S1 has 1 Fe at 2.20 Å and 4 Ba at 3.29 Å. S2 has 1 Fe at 2.24 Å, 1 Bi at 3.24 Å and 4 Ba (2 at 3.27 and 2 at 3.35 Å). S3 has 1 Bi at 2.57 Å and 4 Ba (2 at 3.29 and 2 at 3.37 Å). S4 has 1 Fe at 2.29 Å, 2 Bi at 2.70 and 3.09 Å and 2 Ba at 3.33 and 3.39 Å. The shortest Bi–Fe distance is 3.35 Å and Ba–Fe 3.64 Å.", "Formation energy: −1.202 eV per atom, from bcc Ba (space group Im-3m), rhombohedral Bi (space group R-3m), ferromagnetic bcc Fe (space group Im-3m) and orthorhombic S₈ (space group Fddd).", "Magnetism: antiferromagnetic, with no net moment. Spins are opposed in all of the Fe–Fe pairs at 5.94 Å and in half at 6.26 Å. The moments within atomic spheres, whose radii are about 0.4 of each atom's shortest bond and so grow with it, are Fe ±3.26, S1 ±0.19, S2 ±0.16, S4 ±0.14 μB.", "This is the lowest state found from ten collinear starts. On the structure relaxed from parallel spins, rougher runs with fewer k-points give the states these energies in meV per Fe, by the share of Fe–Fe pairs that are opposed: this order (all at 5.94 Å and half at 6.26 Å), −24; half at 5.94 Å and half at 6.26 Å, −23; all at 5.94 Å and none at 6.26 Å, −19.0; all at 5.94 Å and all at 6.26 Å, −16.2; parallel, 0. With the full k-points, and relaxed only where that promised a gain, this state lies 23 meV per Fe below parallel spins. Relaxing this order promised next to no gain, so its structure is the one to which the parallel start relaxed. The list leaves out further states, from −16.0 up.", "Band gap (PBE): 0.78 eV, direct. That is in the zone of the magnetic cell, which is twice as large as the crystal's primitive cell and folds its bands. Spin–orbit coupling, which is left out, may narrow or close this gap. In our tests on 266 insulators with bismuth, pooled over methods from PBE and r²SCAN to hybrids and G₀W₀, it took 0.45 eV off the gap in the median, and up to 1.7."]}, "run_times": {"this_calculation": ["The learned potential PET-OMat, first guess at the structure, which DFT may not use (36 atoms): 11 s on 4 vCPUs (AMD EPYC).", "PBE single point, 3 runs (36 atoms): from 45 s (18 k-points, light settings) to 2.4 min (18 k-points, spin-polarised) on 4 vCPUs (Intel Xeon), summing to 4.3 min.", "PBE single point, 15 runs (spin-polarised): from 18 s (72 atoms, 8 k-points, light settings) to 79 s (72 atoms, 24 k-points) on 16 vCPUs, summing to 8.5 min.", "PBE relaxation (36 atoms, 24 k-points, spin-polarised, 7 steps): 74 s on 16 vCPUs (Intel Xeon).", "PBE single point with band energies, 2 runs (72 atoms, 24 k-points, spin-polarised): 2.7 min (bands at 20 k-points) and 8.3 min (bands at 56 k-points) on 16 vCPUs (Intel Xeon).", "Together these used 5.8 vCPU-hours."]}}